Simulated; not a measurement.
{"formula": "CaGaO2Br", "space_group": "C2/m", "property": "refractive index and optical absorption", "method": {"name": "r²SCAN by independent particles, moved to HSE06's gap, without excitons, local fields, phonons or spin–orbit coupling", "program": "dft", "known_error": "In our tests on 54 crystals with direct gaps over 1.2 eV, it missed the refractive index measured below the gap by 3% on average, while Abbe numbers were about a quarter too high, and absorption near the edge was often only half the measured."}, "notes": ["The remaining notes are on the crystal's structure and ground state.", "The gap in r²SCAN is typically 20 to 30% too narrow, by our tests."], "structure": {"cell": {"a": 10.032, "b": 3.829, "c": 9.096, "beta": 102.7}, "sites": [["Ca", "4i", 0.1045, 0, 0.2777], ["Ga", "4i", 0.362, 0, 0.0012], ["O", "4i", 0.1867, 0, 0.05], ["O", "4i", 0.476, 0, 0.8497], ["Br", "4i", 0.1625, 0, 0.6274]], "relaxed_in": "r²SCAN", "starting_structure": "a calculated one from the Open Quantum Materials Database"}, "values": {"refractive_index_at_long_wavelengths": 1.84, "electronic_permittivity": 3.39, "refractive_index_at_589_nm": 1.87, "refractive_index_at_589_nm_by_polarisation": {"perpendicular to the ab plane": 1.86, "along b": 1.86, "along a": 1.9}, "birefringence_at_long_wavelengths": 0.042, "birefringence_at_589_nm": 0.043, "abbe_number": 39, "onset_of_direct_absorption_at_1_per_μm_eV": 5.13, "onset_above_band_gap_eV": 0.3, "onset_of_direct_absorption_at_10_per_μm_eV": 5.81, "direct_absorption_at_589_nm_per_μm": 0, "efficiency_of_an_ideal_solar_cell_0.5_μm_thick_by_direct_absorption_percent": 0.0}, "ground_state": {"method": "r²SCAN", "program": "dft", "energy_above_hull_meV_per_atom": 0, "magnetic_order": "none"}, "notes_on_the_results": {"notes": ["Every transition is moved up by 0.73 eV, which makes the least direct gap 5.03 eV, as in HSE06. The band gap in HSE06 is 4.83 eV, and without phonons nothing is absorbed between the two.", "The transition across r²SCAN's least direct gap, at Γ, is allowed: its Kane energy 2|p|²/m is 1.72 eV, as a mean over polarisations. Another strong transition lies only 0.11 eV higher, and isn't counted.", "Some polarisation reaches 1 per μm at 5.05 eV, and at 5.51 eV all of them do, a spread of 0.47 eV. The first polarisation lies along b and the last nearly perpendicular to the bc plane, 90° apart.", "Up to 12 eV, the mean ε₂, smoothed by 0.1 eV, has a peak of 6.2 at 8.7 eV.", "The onsets share the error of HSE06's gap. In our tests on crystals other than halides to which it gave 4 to 6 eV, HSE06 missed 14 measured band gaps by 0.4 eV on average, nearly always too narrow, and 28 edges of absorption by as much, either way."]}, "run_times": {"this_property": ["HSE06 single point with band energies (10 atoms, 30 k-points, bands at 6 k-points): 6 s on 16 vCPUs (AMD EPYC).", "r²SCAN single point with independent-particle optics (10 atoms, 108 k-points, 87 bands, k·p interpolation between the k-points): 45 s on 4 vCPUs (Intel Xeon).", "r²SCAN single point with independent-particle optics (10 atoms, 108 k-points, 1 k-point for the optics, 30 empty bands): 16 s on 4 vCPUs (Intel Xeon).", "Together these used 5.7 vCPU-minutes."]}}